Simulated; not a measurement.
{"material": "amorphous Ti₆₂Pb₃₈ oxide", "family": "optical oxide films and glasses", "design": {"base": "Ti", "second": "Pb", "second_percent": 38, "third": null, "third_percent": 0, "fourth": null, "fourth_percent": 0}, "nominal_atomic_percent": {"O": 61.83, "Pb": 14.5, "Ti": 23.66}, "method": "One cell of this glass, which learned potentials quenched from the melt and DFT then relaxed. One cell's values scatter about the glass's. Springs kept the hot anions from pairing. So fast a quench leaves more disorder than a real glass has, and the composition may really crystallise or unmix. VASP then calculated the cells in r²SCAN+rVV10 at one k-point, without spin. A cell counts as relaxed if no force is over 0.15 eV/Å. A learned potential proposes how the ions follow a strain or a field, and directions in which it slides are pinned. That can leave one cell's modulus a fifth too high. The moduli are Voigt's averages, an upper bound. Neighbours are counted within 1.32 times the cation's usual distance to its three nearest anions, and their means are over the cations. The mean bond length averages each kind of bond's median. The formation energy is from the elements' crystals and molecules, whose runs had their own cutoff and k-meshes, with no correction. The electrons' responses are plain r²SCAN's. The spectrum is of independent electrons on a finer mesh, with the empty bands raised by HSE06's shift. Tauc's line is fitted where α is 30,000 to 200,000 per cm, and no gap is given where it ends well below the cells' lowest transitions. The index is at 633 nm, from ε∞ in a finite field, with that spectrum's dispersion.", "check_against_measurements": {"summary": "Against measurements on dense films and bulk glasses of oxides and oxynitrides, this method's mean error, and its root-mean-square error in a change, were: density 1% low and 5% (45 cases); Young's modulus 18% low and 21% (29 cases); index 1% high and 3% (34 cases); dielectric constant κ 3% low and 37% (76 cases); Tauc gap 13% low and 23% (31 cases, and 1 with no value). Over amorphous materials of all sorts, they were 1% high and 2% for 50 bond lengths, and 1% high and 13% for 53 coordination numbers. No formation energy or thermal conductivity was compared.", "properties": {"density": {"bar": "met", "least_change_taken_as_resolved": "12%"}, "Young's modulus": {"bar": "missed, with an error in a change of 21% (23% among films), against a bar of 11% and 64% for predicting no change", "least_change_taken_as_resolved": "26%"}, "refractive index": {"bar": "missed, with an error in a change of 4.1% among films, against a bar of 3.5% and 19% for predicting no change", "least_change_taken_as_resolved": "7%"}, "dielectric constant κ": {"bar": "missed, with an error in a change of 37% (45% among films), against a bar of 15% and 90% for predicting no change", "least_change_taken_as_resolved": "57%"}, "Tauc gap": {"bar": "missed, with an error in a change of 23%, against a bar of 9% and 39% for predicting no change", "least_change_taken_as_resolved": "26%"}, "mean bond length": {"bar": "missed, with an error in a change of 2.7% among films, against a bar of 2% and 22% for predicting no change", "least_change_taken_as_resolved": "4%"}, "mean coordination number": {"bar": "missed, with an error in a change of 13% (15% among films), against a bar of 10% and 69% for predicting no change", "least_change_taken_as_resolved": "17%"}}}, "atoms_in_the_cell": {"O": 62, "Pb": 14, "Ti": 24}, "density_g_per_cm3": 5.735, "youngs_modulus_gpa": 68.879, "mean_coordination": 5.553, "mean_bond_length_angstrom": 2.149, "formation_energy_ev_per_atom": -2.74, "bulk_modulus_gpa": 59.755, "shear_modulus_gpa": 26.332, "failures": [], "structure_from_the_learned_potential": {"cubic_cell_side_angstrom": 11.357, "positions_angstrom": {"O": [[1.869, 2.973, 3.634], [2.81, 6.058, 10.988], [7.229, 0.699, 2.835], [1.164, 1.282, 7.698], [10.013, 3.425, 11.12], [1.7, 2.601, 9.883], [4.38, 1.82, 2.847], [8.663, 0.894, 5.854], [8.171, 9.87, 0.897], [7.167, 5.24, 0.2], [4.41, 3.907, 10.646], [6.607, 3.565, 9.508], [2.401, 5.953, 5.563], [0.667, 11.305, 4.965], [0.135, 2.45, 1.848], [10.512, 8.875, 10.995], [4.084, 10.498, 7.387], [9.224, 0.995, 0.644], [5.304, 3.964, 1.836], [4.077, 4.137, 4.394], [6.806, 9.855, 6.382], [7.909, 3.326, 1.801], [9.092, 3.254, 4.734], [3.384, 8.762, 9.814], [0.725, 9.661, 7.593], [5.211, 1.064, 5.979], [0.395, 4.836, 4.398], [1.084, 3.903, 6.861], [9.687, 9.599, 6.174], [9.669, 6.284, 0.433], [0.274, 6.562, 7.122], [10.928, 10.461, 2.024], [7.056, 0.839, 7.959], [8.911, 10.44, 8.613], [5.267, 11.119, 9.67], [8.05, 8.018, 10.122], [3.453, 7.839, 1.665], [1.026, 8.454, 5.022], [3.014, 4.365, 8.668], [10.232, 6.85, 4.634], [3.11, 2.756, 6.149], [5.525, 8.518, 0.003], [2.678, 3.237, 1.015], [8.695, 9.834, 3.533], [10.119, 4.564, 2.457], [6.528, 2.709, 4.279], [4.385, 10.539, 1.23], [8.109, 5.566, 3.586], [7.898, 7.319, 1.738], [0.774, 5.064, 9.581], [1.888, 9.964, 0.299], [0.826, 4.932, 0.719], [9.635, 1.282, 3.145], [4.069, 1.971, 8.484], [9.634, 4.985, 6.416], [2.428, 5.248, 2.652], [5.076, 5.94, 8.699], [10.265, 2.976, 8.137], [6.081, 1.866, 0.474], [9.79, 5.541, 9.155], [5.571, 3.748, 6.919], [0.771, 7.596, 1.594]], "Pb": [[5.526, 8.757, 9.113], [4.83, 10.367, 5.298], [8.345, 8.105, 4.859], [6.258, 9.039, 2.044], [11.024, 1.61, 9.732], [2.557, 6.641, 8.631], [7.599, 0.112, 10.454], [11.17, 1.999, 5.935], [7.973, 3.021, 7.42], [7.512, 5.937, 9.328], [3.954, 1.026, 11.329], [1.365, 0.679, 2.837], [2.276, 10.613, 8.881], [10.18, 8.54, 8.565]], "Ti": [[6.085, 3.724, 0.015], [9.593, 2.521, 1.461], [4.973, 2.859, 5.486], [9.663, 5.041, 4.392], [8.376, 5.456, 1.735], [0.407, 9.236, 0.926], [3.654, 3.591, 2.569], [2.284, 2.681, 7.909], [5.162, 0.607, 7.99], [2.343, 4.163, 10.726], [8.852, 8.125, 0.297], [3.752, 9.077, 0.351], [8.172, 10.832, 6.99], [4.901, 4.194, 8.7], [0.186, 9.82, 5.852], [2.235, 6.518, 1.331], [0.676, 6.693, 5.368], [10.7, 5.069, 10.788], [10.835, 4.847, 7.738], [2.236, 4.202, 5.171], [0.702, 4.097, 2.474], [9.106, 10.967, 2.279], [6.145, 2.138, 2.432], [8.23, 1.755, 4.302]]}}, "structure_relaxed_by_dft": {"cubic_cell_side_angstrom": 11.344, "positions_angstrom": {"O": [[1.869, 2.967, 3.634], [2.783, 6.069, 10.967], [7.229, 0.698, 2.828], [1.181, 1.276, 7.688], [10.014, 3.406, 11.106], [1.687, 2.615, 9.876], [4.372, 1.818, 2.816], [8.674, 0.9, 5.861], [8.156, 9.854, 0.916], [7.165, 5.236, 0.189], [4.402, 3.901, 10.631], [6.602, 3.572, 9.49], [2.398, 5.949, 5.566], [0.656, 11.289, 4.954], [0.144, 2.438, 1.833], [10.511, 8.847, 10.995], [4.086, 10.488, 7.38], [9.224, 0.977, 0.654], [5.305, 3.96, 1.833], [4.072, 4.136, 4.379], [6.809, 9.846, 6.395], [7.903, 3.327, 1.787], [9.098, 3.234, 4.717], [3.38, 8.745, 9.79], [0.739, 9.641, 7.552], [5.205, 1.08, 5.975], [0.396, 4.827, 4.392], [1.085, 3.903, 6.866], [9.67, 9.573, 6.175], [9.652, 6.271, 0.432], [0.257, 6.565, 7.108], [10.922, 10.442, 2.039], [7.045, 0.834, 7.956], [8.946, 10.469, 8.612], [5.24, 11.117, 9.662], [8.055, 8.03, 10.111], [3.457, 7.807, 1.663], [1.021, 8.435, 4.989], [3.005, 4.375, 8.664], [10.215, 6.839, 4.624], [3.115, 2.777, 6.15], [5.521, 8.485, 11.337], [2.673, 3.249, 1.019], [8.685, 9.818, 3.544], [10.119, 4.555, 2.455], [6.518, 2.709, 4.267], [4.388, 10.502, 1.211], [8.101, 5.532, 3.581], [7.886, 7.302, 1.743], [0.759, 5.062, 9.557], [1.882, 9.935, 0.297], [0.821, 4.912, 0.712], [9.63, 1.277, 3.148], [4.062, 1.982, 8.475], [9.622, 4.974, 6.411], [2.417, 5.242, 2.654], [5.055, 5.947, 8.694], [10.255, 2.968, 8.132], [6.086, 1.863, 0.466], [9.766, 5.533, 9.149], [5.576, 3.772, 6.909], [0.743, 7.571, 1.624]], "Pb": [[5.524, 8.743, 9.078], [4.837, 10.356, 5.285], [8.308, 8.096, 4.882], [6.225, 9.024, 2.06], [11.004, 1.584, 9.73], [2.567, 6.654, 8.586], [7.584, 0.11, 10.445], [11.145, 1.989, 5.919], [7.986, 3.036, 7.392], [7.5, 5.952, 9.296], [3.938, 1.026, 11.322], [1.381, 0.669, 2.836], [2.256, 10.615, 8.863], [10.169, 8.525, 8.558]], "Ti": [[6.09, 3.719, 0.005], [9.585, 2.508, 1.468], [4.963, 2.876, 5.493], [9.657, 5.027, 4.392], [8.362, 5.45, 1.733], [0.407, 9.215, 0.944], [3.654, 3.6, 2.559], [2.281, 2.691, 7.911], [5.156, 0.611, 7.983], [2.338, 4.175, 10.709], [8.838, 8.121, 0.312], [3.749, 9.043, 0.333], [8.174, 10.831, 7.001], [4.895, 4.195, 8.7], [0.174, 9.796, 5.825], [2.219, 6.515, 1.332], [0.659, 6.686, 5.353], [10.684, 5.059, 10.778], [10.83, 4.845, 7.744], [2.227, 4.204, 5.171], [0.698, 4.084, 2.471], [9.097, 10.948, 2.285], [6.139, 2.145, 2.425], [8.212, 1.744, 4.296]]}}, "run_times": ["melt and quench on the learned potential PET-MAD-S 1.6 (with VASP's single points, to correct its pressure), 6 runs (100 to 102 atoms): 4,233 to 8,040 s each on 4 vCPUs (AMD EPYC, Intel Xeon).", "r²SCAN+rVV10 relaxation in VASP, 6 runs (100 to 102 atoms): 534 to 1,602 s each on 16 vCPUs (AMD EPYC, Intel Xeon).", "r²SCAN response to a field in VASP, 4 runs (100 to 102 atoms): 1,250 to 3,125 s each on 16 vCPUs (AMD EPYC, Intel Xeon).", "r²SCAN response to a field in VASP (again, by damped steps, as the Born charges had missed their sum rule), 4 runs (100 to 102 atoms): 1,777 to 4,418 s each on 16 vCPUs (AMD EPYC, Intel Xeon).", "r²SCAN+rVV10 force constants in VASP, 4 runs (100 to 102 atoms): 792 to 1,994 s each on 16 vCPUs (AMD EPYC, Intel Xeon).", "r²SCAN+rVV10 elastic constants in VASP, 6 runs (100 to 102 atoms): 1,396 to 2,723 s each on 16 vCPUs (AMD EPYC, Intel Xeon).", "HSE06 levels in VASP, 4 runs (100 to 102 atoms): 339 to 917 s each on 16 vCPUs (AMD EPYC, Intel Xeon).", "r²SCAN optical spectrum in VASP, 4 runs (100 to 102 atoms): 781 to 1,678 s each on 16 vCPUs (AMD EPYC, Intel Xeon)."]}